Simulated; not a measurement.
{"formula": "PbNi(SeO3)2", "space_group": "Pnma", "property": "electric field gradients and quadrupole couplings", "method": {"name": "r²SCAN+U (U = 2.4 eV on Ni)", "program": "our DFT code", "known_error": "In our tests on 74 crystals, none a known magnet or with a U, 83 quadrupole couplings lay typically 10% from the measured ones, but small ones can be far off, and in four salts with nearly degenerate d orbitals Fe's Mössbauer splittings were mostly 1.6 to 3 times too large."}, "notes": ["The gradients are for atoms at rest. Vzz is the tensor's principal value of largest size. A coupling is the size of eQVzz/h, for the isotope's tabulated quadrupole moment Q (Stone, IAEA, INDC(NDS)-0833, 2021). A site's number counts its element's sites in the structure's order.", "Spin–orbit coupling is left out, which can move the gradients at and beside Pb. In our tests it moved some heavy elements' by next to nothing, and Bi's in Bi₂Se₃ by over half.", "The gradient at Ni is less sure than the known error says. In our repeats of gradients over 0.3 × 10²¹ V/m² that passed our other checks, our DFT code's and VASP's sizes differed by over a quarter at 17 of 48 sites of Ni and 12 of 44 of Ir, against 4% of all others.", "We haven't compared a gradient at Pb with measurement, so the known error doesn't cover it.", "The gradients are those of the magnetic state, whose order, uneven filling of the orbitals or slight distortion can give a site a gradient or an asymmetry that the structure's symmetry forbids. Where it makes a site's atoms differ, the largest is given. An NQR line leaves out the hyperfine field of that order, which would split it.", "The remaining notes are on the crystal's structure and ground state.", "In our tests on oxides of divalent Mn or Ni, the gap in r²SCAN with a U was mostly too narrow, by up to 1.8 eV.", "With spin–orbit coupling a gap in r²SCAN+U is usually too narrow, so it needn't be nearer the real one than the gap without.", "r²SCAN+U can choose the wrong magnetic order, or give one to a crystal that really has none."], "caution": "The crystal's structure or ground state is in some doubt; see the notes after the results.", "values": {"sites": {"Pb": {"Vzz_1e21_V_per_m2": 7.5, "asymmetry": 0.02}, "Ni": {"Vzz_1e21_V_per_m2": -2.13, "asymmetry": 0.17, "isotope": "61Ni", "quadrupole_coupling_size_MHz": 8.35, "highest_NQR_line_MHz": 4.2}, "Se1": {"Vzz_1e21_V_per_m2": -33.6, "asymmetry": 0.07}, "Se2": {"Vzz_1e21_V_per_m2": -35.8, "asymmetry": 0.14}, "O1": {"Vzz_1e21_V_per_m2": 13.4, "asymmetry": 0.01, "Vzz_axis": "towards a neighbouring Se", "isotope": "17O", "quadrupole_coupling_size_MHz": 8.28, "highest_NQR_line_MHz": 2.49}, "O2": {"Vzz_1e21_V_per_m2": 14.0, "asymmetry": 0.32, "Vzz_axis": "towards a neighbouring Se", "isotope": "17O", "quadrupole_coupling_size_MHz": 8.66, "highest_NQR_line_MHz": 2.55}, "O3": {"Vzz_1e21_V_per_m2": 13.1, "asymmetry": 0.1, "Vzz_axis": "towards a neighbouring Se", "isotope": "17O", "quadrupole_coupling_size_MHz": 8.11, "highest_NQR_line_MHz": 2.43}, "O4": {"Vzz_1e21_V_per_m2": 14.0, "asymmetry": 0.12, "Vzz_axis": "towards a neighbouring Se", "isotope": "17O", "quadrupole_coupling_size_MHz": 8.66, "highest_NQR_line_MHz": 2.59}}}, "structure": {"cell": {"a": 12.779, "b": 5.463, "c": 7.89}, "sites": [["Pb", "4c", 0.1227, 0.25, -0.0026], ["Ni", "4c", 0.4028, 0.25, 0.7989], ["Se", "4c", 0.2074, 0.25, 0.5045], ["Se", "4c", 0.4294, 0.25, 0.2021], ["O", "4c", 0.3388, 0.25, 0.5552], ["O", "4c", 0.4877, 0.25, 0.0145], ["O", "8d", 0.0078, 0.5099, 0.8056], ["O", "8d", 0.2084, 0.0069, 0.3687]], "relaxed_in": "r²SCAN+U (U = 2.4 eV on Ni)", "starting_structure": "a measured one from the Crystallography Open Database"}, "ground_state": {"method": "r²SCAN+U", "program": "our DFT code", "energy_above_hull_meV_per_atom": 0, "magnetic_order": "antiferromagnetic"}, "notes_on_the_results": {"notes": ["By Löwdin's projections, O1's p orbital along the axis of Vzz holds 1.42 electrons, and the two across it 1.79 each on average; O2's p orbital along the axis of Vzz holds 1.41 electrons, and the two across it 1.79 each on average; O4's p orbital along the axis of Vzz holds 1.41 electrons, and the two across it 1.80 each on average. These counts move charge from anions to cations, so they compare only between sites with like neighbours, and to about 0.03 electron. In our tests such counts followed large changes of a gradient, but not always those of about 10%.", "The remaining notes are on the crystal's structure and ground state.", "The ground state's band edges weren't searched for again with spin–orbit coupling, so its gap with that may be too wide."]}, "run_times": {"this_property": ["Our DFT code, r²SCAN+U single point with electric field gradients (40 atoms, 105 k-points, spin-polarised): 61 s on 16 vCPUs (AMD EPYC).", "Our DFT code, r²SCAN+U single point (40 atoms, 105 k-points, spin-polarised): 2.1 min on 16 vCPUs (AMD EPYC).", "Together these used 50 vCPU-minutes."]}}